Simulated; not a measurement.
{"formula": "GdAgSi", "space_group": "P-62m", "property": "Bader charges", "method": {"name": "r²SCAN, with Bader's analysis of the density", "program": "our DFT code", "known_error": "In our tests on over 100 crystals, our DFT code's and VASP's mean charges of an element differed by 0.01 e in the median, and by about 0.3 e at most, in perchlorates, where our DFT code's match a calculation with all the electrons."}, "notes": ["Sites are numbered by element in the order of the structure's list, and are given only where an element's atoms differ by 0.05 e or more.", "A Bader charge is not an oxidation state: in a salt it's usually smaller, and in an alloy it also counts how the atoms share the space.", "Our own script averages the atoms' charges, and gives any maximum of the density on a bond between two like atoms of a non-metal or metalloid to those atoms.", "Electrons between the atoms, as in an electride, count as an atom's unless the density has a maximum there.", "The remaining notes are on the crystal's structure and ground state.", "r²SCAN can choose the wrong magnetic order in a metal."], "caution": "The crystal's structure or ground state is in some doubt; see the notes after the results.", "structure": {"cell": {"a": 7.087, "c": 4.226}, "sites": [["Gd", "3f", 0.4173, 0, 0], ["Ag", "3g", 0.7512, 0, 0.5], ["Si", "1a", 0, 0, 0], ["Si", "2d", "1/3", "2/3", 0.5]], "relaxed_in": "r²SCAN", "starting_structure": "a calculated one from the Materials Project"}, "values": {"mean_charges_e": {"Gd": 1.52, "Ag": -0.46, "Si": -1.06}, "charges_of_unlike_sites_e": {"Si1": -0.74, "Si2": -1.22}, "mean_basin_volumes_Å3": {"Gd": 17.9, "Ag": 20.7, "Si": 22.7}}, "ground_state": {"method": "r²SCAN", "program": "our DFT code", "energy_above_hull_meV_per_atom": 0, "magnetic_order": "antiferromagnetic", "kind_of_order_is_decided_in_this_method": false}, "notes_on_the_results": {"notes": ["The remaining notes are on the crystal's structure and ground state.", "Learned potentials relaxed some other structures of this formula and put them higher, and DFT didn't calculate them, so one may still be lower.", "The magnetic order is undecided, since the lowest states are too close to rank with confidence."]}, "run_times": {"this_property": ["Our DFT code, r²SCAN single point with Bader charges (18 atoms, 288 k-points, spin-polarised): 1.9 min on 16 vCPUs (AMD EPYC)."]}}